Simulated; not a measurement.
{"formula": "AgZnAl2", "space_group": "C2/m", "property": "relaxed structure and formation energy", "method": {"name": "r²SCAN", "program": "dft", "known_error": "On alloys and other crystals with few anions or none in our tests, it missed measured formation enthalpies by 0.05 eV per atom and volumes by 1.5% on average. Its competing phases and elements may have used any of our builds. Put on one zero, their energies agreed within 0.13 meV per atom in nine of ten, but about one magnetic run in fifty ended in another state."}, "notes": ["The hull is built from a list of measured and predicted phases of these elements, in the same method. Most of those were relaxed by a learned potential and then loosely by DFT, which in a few left the potential's cell as it was.", "In our tests the cohesive energies of 22 transition metals missed by 0.4 eV per atom on average, and a compound carries its elements' errors in proportion.", "The states at the Fermi level are averaged over about 0.1 eV.", "The formation energy is relative to fcc Ag, hcp Zn and fcc Al."], "caution": "Some of these results are doubtful; see the notes after them.", "values": {"formation_energy_eV_per_atom": 0.014, "energy_above_hull_meV_per_atom": 43, "cohesive_energy_eV_per_atom": 2.87, "band_gap_eV": 0.0, "states_at_fermi_level_per_eV_per_atom": 0.29, "unenhanced_sommerfeld_coefficient_mJ_per_K2_per_mol_of_atoms": 0.67, "density_g_per_cm3": 5.92, "volume_Å3_per_atom": 15.94, "magnetic_order": "none", "dimensions_of_bonding": 3, "is_polar": false, "nearest_neighbours_Å": {"Ag–Al": 2.73, "Zn–Al": 2.73}, "neighbours": {"Ag": "6 Al (2 at 2.73 and 4 at 2.77 Å), 4 Zn at 2.90 Å and 2 Ag at 2.94 Å [cuboctahedron]", "Zn": "6 Al (2 at 2.73 and 4 at 2.74 Å), 4 Ag at 2.90 Å and 2 Zn at 2.94 Å [cuboctahedron]", "Al": "3 Zn (1 at 2.73 and 2 at 2.74 Å), 3 Ag (1 at 2.73 and 2 at 2.77 Å) and 6 Al (2 at 2.86, 2 at 2.93 and 2 at 2.94 Å) [cuboctahedron]"}, "lowest_mixture_of_other_formulas": [{"formula": "AgZn2", "space_group": "Fd-3m", "share_of_atoms": 0.375, "formation_energy_eV_per_atom": -0.048, "structure_is_by_analogy": true}, {"formula": "Al", "share_of_atoms": 0.375}, {"formula": "AgAl", "space_group": "Pmmn", "share_of_atoms": 0.25, "formation_energy_eV_per_atom": -0.043, "structure_is_from": "Alexandria"}], "energy_above_that_mixture_meV_per_atom": 43}, "structure": {"cell": {"a": 8.842, "b": 2.938, "c": 4.996, "beta": 100.69}, "sites": [["Ag", "2a", 0, 0, 0], ["Zn", "2d", 0, 0.5, 0.5], ["Al", "4i", 0.2484, 0, 0.7453]], "relaxed_in": "r²SCAN", "before_relaxation": {"source": "a calculated one from the Alexandria database", "space_group": "C2/m", "cell": {"a": 8.854, "b": 2.854, "c": 5.441, "beta": 103.51}, "sites": [["Ag", "2a", 0, 0, 0], ["Zn", "2d", 0, 0.5, 0.5], ["Al", "4i", 0.2483, 0, 0.7465]]}}, "notes_on_the_results": {"notes": ["DFT reaches this structure both by itself and after a learned potential has taken the relaxation's first steps. No distortion of lower symmetry was looked for, except any that an order of spins or orbitals brings, so the crystal may be unstable against one.", "Another structure of this formula, one from Alexandria in space group R-3m, lies 13 meV per atom below the crystal. That structure has a formation energy of 0.001 eV per atom and 15.9 Å³ per atom, and is listed with 4 atoms in its primitive cell. On its own mesh of k-points, that structure's gap is zero in r²SCAN.", "No lower state came from starting with parallel spins."]}, "run_times": {"relaxation_and_ground_state": ["The learned potential PET-MAD, first guess at the structure, which DFT may not use (4 atoms): 7 s on 4 vCPUs (AMD EPYC).", "r²SCAN single point, 5 runs (4 atoms): from 5 s (128 k-points, spin-polarised) to 7 s (560 k-points, spin-polarised, light settings) on 4 vCPUs (Intel Xeon), summing to 30 s.", "r²SCAN relaxation, 2 runs (4 atoms, 7 steps): 9 s (648 k-points) and 19 s (3,456 k-points) on 16 vCPUs (Intel Xeon).", "r²SCAN relaxation, 2 runs (4 atoms): 8 s (225 k-points, 6 steps) and 17 s (588 k-points, 8 steps) on 4 vCPUs (Intel Xeon).", "r²SCAN single point with band energies (4 atoms, 800 k-points, bands at 914 k-points): 7 s on 16 vCPUs (Intel Xeon).", "Together these used 13 vCPU-minutes."]}}